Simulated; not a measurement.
{"formula": "C14H8O4", "space_group": "P2_1/c", "property": "electric field gradients and quadrupole couplings", "method": {"name": "r²SCAN+rVV10", "program": "dft", "known_error": "In our tests on 74 crystals, 83 quadrupole couplings of various elements lay typically 10% from the measured ones, and within 25% four times in five, though small ones can be far off."}, "notes": ["The gradients are for atoms at rest. Vzz is the tensor's principal value of largest size. A coupling is the size of eQVzz/h, for the isotope's tabulated quadrupole moment Q (Stone, IAEA, INDC(NDS)-0833, 2021). A site's number counts its element's sites in the structure's order.", "Our tests had no ²H. Where water or a CH₃, NH₃ or NH₄ group turns, a measured coupling is an average, and can be far smaller."], "caution": "The crystal's structure or ground state is in some doubt; see the notes after the results.", "values": {"sites": {"C1": {"Vzz_1e21_V_per_m2": 2.96, "asymmetry": 0.09}, "C2": {"Vzz_1e21_V_per_m2": 2.63, "asymmetry": 0.35}, "C3": {"Vzz_1e21_V_per_m2": 3.56, "asymmetry": 0.02}, "C4": {"Vzz_1e21_V_per_m2": 1.48, "asymmetry": 0.27}, "C5": {"Vzz_1e21_V_per_m2": 4.43, "asymmetry": 0.29}, "C6": {"Vzz_1e21_V_per_m2": 2.62, "asymmetry": 0.24}, "C7": {"Vzz_1e21_V_per_m2": -3.54, "asymmetry": 0.41}, "H1": {"Vzz_1e21_V_per_m2": 2.84, "asymmetry": 0.05, "isotope": "2H", "quadrupole_coupling_size_MHz": 0.196, "highest_NQR_line_MHz": 0.149}, "H2": {"Vzz_1e21_V_per_m2": 2.83, "asymmetry": 0.04, "isotope": "2H", "quadrupole_coupling_size_MHz": 0.195, "highest_NQR_line_MHz": 0.149}, "H3": {"Vzz_1e21_V_per_m2": 2.85, "asymmetry": 0.06, "isotope": "2H", "quadrupole_coupling_size_MHz": 0.197, "highest_NQR_line_MHz": 0.151}, "H4": {"Vzz_1e21_V_per_m2": 2.81, "asymmetry": 0.13, "isotope": "2H", "quadrupole_coupling_size_MHz": 0.194, "highest_NQR_line_MHz": 0.152}, "O1": {"Vzz_1e21_V_per_m2": -15.9, "asymmetry": 0.02, "Vzz_axis": "at 88° to its shortest bond (to C)", "isotope": "17O", "quadrupole_coupling_size_MHz": 9.85, "highest_NQR_line_MHz": 2.96}, "O2": {"Vzz_1e21_V_per_m2": 13.5, "asymmetry": 0.45, "Vzz_axis": "at 52° to the line to its nearest atom, an H", "isotope": "17O", "quadrupole_coupling_size_MHz": 8.34, "highest_NQR_line_MHz": 2.41}}}, "structure": {"cell": {"a": 6.067, "b": 5.144, "c": 15.297, "beta": 94.09}, "sites": [["C", "4e", 0.0009, 0.1376, 0.1396], ["C", "4e", 0.0015, 0.6828, 0.9281], ["C", "4e", 0.1663, 0.6439, 0.3024], ["C", "4e", 0.1704, 0.0051, 0.4389], ["C", "4e", 0.1748, 0.1917, 0.5104], ["C", "4e", 0.3343, 0.6745, 0.8117], ["C", "4e", 0.3389, 0.0077, 0.3797], ["H", "4e", 0.1326, -0.0048, 0.1461], ["H", "4e", 0.1642, 0.5058, 0.2487], ["H", "4e", 0.4633, 0.6693, 0.7662], ["H", "4e", 0.4812, 0.2049, 0.9366], ["O", "4e", 0.3238, 0.1434, 0.0197], ["O", "4e", 0.4951, 0.6784, 0.1139]], "relaxed_in": "r²SCAN+rVV10", "starting_structure": "a measured one from the Crystallography Open Database"}, "ground_state": {"method": "r²SCAN+rVV10", "program": "dft", "energy_above_hull_meV_per_atom": 218, "magnetic_order": "none"}, "notes_on_the_results": {"notes": ["By Löwdin's projections, O1's p orbital along the axis of Vzz holds 1.83 electrons, and the two across it 1.46 each on average; O2's p orbital along the axis of Vzz holds 1.35 electrons, and the two across it 1.74 each on average. These counts move charge from anions to cations, so they compare only between sites with like neighbours, and to about 0.03 electron. In our tests such counts followed large changes of a gradient, but not always those of about 10%.", "The remaining notes are on the crystal's structure and ground state.", "Its volume ends 5% smaller than in the measured structure from which it began. The calculation leaves out thermal and zero-point expansion.", "In our tests on crystals of molecules, so narrow a gap in r²SCAN+rVV10 was typically 25 to 40% narrower than HSE06's, which may itself be too narrow."]}, "run_times": {"this_property": ["r²SCAN+rVV10 single point with electric field gradients (52 atoms, 80 k-points): 14 s on 16 vCPUs (AMD EPYC).", "r²SCAN+rVV10 single point (52 atoms, 80 k-points): 25 s on 16 vCPUs (AMD EPYC).", "Together these used 10 vCPU-minutes."]}}